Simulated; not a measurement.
{"formula": "BaAg2GeF8", "space_group": "P2/m", "property": "point defect", "of": {"defect": "Ge vacancy"}, "method": {"name": "r²SCAN supercell at one k-point, searched from several starting structures in PBEsol, corrected for its size, and set against HSE06's band edges", "program": "VASP 6.6.1, with our DFT code for the band edges and the permittivity, and pydefect 0.10.1 for the correction"}, "notes": ["Charges from +2 to −4 were calculated, in a supercell of 72 atoms whose images lie 10.7 Å apart. There, at one mean-value k-point, away from Γ, VASP relaxed 27 defect structures with PBEsol, and then, with r²SCAN, the best at each charge that the defect held. A relaxation stops, often at its first step in the second functional, once it is predicted to gain under 4 meV more in the first or 8 meV in the second, and that gain is counted. One that runs out of steps may have up to 50 meV left. The size correction (after Kumagai and Oba) uses a static permittivity of 6.1 to 11.7 by axis.", "Each charge's spin was chosen at a k-point that splits degenerate levels, and in PBEsol unless another came close there, so a higher one may be the true one. Only the nearest neighbours are listed, so longer bonds may be left out.", "The remaining notes are on the crystal's structure and ground state.", "r²SCAN puts Cu's and Ag's filled d levels too high, so such a compound's gap is typically 1 to 2 eV too narrow, and can close."], "caution": "Some of these results are doubtful; see the notes after them.", "structure": {"cell": {"a": 4.515, "b": 7.546, "c": 5.459, "beta": 98.75}, "sites": [["Ag", "2i", 0, 0.2561, 0], ["Ba", "1g", 0.5, 0, 0.5], ["Ge", "1h", 0.5, 0.5, 0.5], ["F", "2m", 0.0435, 0, 0.7584], ["F", "2n", 0.1518, 0.5, 0.2909], ["F", "4o", 0.375, 0.3253, 0.6883]], "relaxed_in": "r²SCAN", "starting_structure": "a calculated one from the Alexandria database"}, "values": {"stable_charges": null, "transition_levels": null, "formation_energy_with_fermi_level_at_valence_band_top_eV": null, "formation_energy_with_fermi_level_in_mid_gap_eV": null}, "ground_state": {"method": "r²SCAN", "program": "our DFT code", "energy_above_hull_meV_per_atom": 87, "magnetic_order": "none"}, "notes_on_the_results": {"notes": ["The perfect crystal gains by a distortion that a defect or a carrier set off in another calculation, so it is probably unstable at 0 K, and these numbers are for the undistorted form.", "The band edges are HSE06's, by our DFT code, 3.8 eV apart. Aligned by the mean electrostatic potential, HSE06's valence-band top lies 1.04 eV below r²SCAN's, and its conduction-band bottom 0.55 eV above r²SCAN's, whose gap is 2.24 eV with the supercell's settings. Unless it is said below, a deep level stays put while those edges move, so its depth changes by that edge's shift.", "The defect's levels aren't settled, since at a charge of 0 a run didn't finish or didn't settle, and at a charge of +2, −2, −3 and −4 the whole cell rearranged. Started from the same rearrangement, the perfect supercell gains nothing that matters in PBEsol, so the rearrangement is the defect's own, and reaches too far for this cell.", "The study goes on without counting those runs of the defect, so none of the numbers below is settled. That leaves no calculated state at a charge of +2, −3 and −4, though one there may be stable. It may lie far lower, so any formation energy below may be far too high, and any charge beyond those that were calculated is a guess. As the Fermi level rises through the gap, the defect's charge goes from 0 to −1, then −2. (0/−1) lies 1.20 eV above the valence-band top and 2.63 eV below the conduction-band bottom. (−1/−2) lies 2.05 eV above the valence-band top and 1.78 eV below the conduction-band bottom.", "At a charge of −2, with two unpaired electrons and 75% of the atoms' spin on four Ag and two F, one F atom nearby moves 1.4 Å away from the site, and then has 2 Ag at 2.22 to 2.28 Å, 1 Ba at 2.52 Å and 1 F at 2.68 Å, while 3 other F atoms move 1.3 to 1.4 Å away from the site. At a charge of −1, with one unpaired electron and 50% of the atoms' spin on three Ag, one F atom nearby moves 2.0 Å away from the site, and then has 2 Ag at 2.24 to 2.34 Å, 1 F at 2.60 Å and 2 Ba at 2.64 to 2.96 Å, while 3 other F atoms move 1.5 to 1.9 Å away from the site. At a charge of 0, with two unpaired electrons and 51% of the atoms' spin on two Ag and one F, one F atom nearby moves 1.6 Å away from the site, and then has 2 Ag at 2.11 to 2.26 Å and 1 Ba at 2.64 Å, while 3 other F atoms move 1.5 Å away from the site.", "Formation energy, not settled: 0.19 eV with the Fermi level in mid-gap (0.90 eV at the valence-band top and −3.51 eV at the conduction-band bottom), under the conditions of growth that favour the defect most, with a chemical potential, counted from the element at 0 K, of −7.49 eV for Ge, in equilibrium with solid AgF from our own calculations, solid BaGeF₆ from the Materials Project, solid Ag₃F₄ (structure by analogy) and solid BaF₂ from the Materials Project. Under the conditions that favour it least, it costs 1.68 eV more. Where the energy is below zero, the defect would form until it had moved the Fermi level. These energies put the crystal 87 meV per atom above its competing phases of other formulas, so it is taken as level with them, which narrows the chemical potentials' range or fixes them.", "At a charge of −2 the defect can capture a hole from the valence-band top, which frees 2.05 eV. Its luminescence isn't settled, since its levels aren't, so these numbers are only for information. The atoms then move, by 9.6 amu^½ Å in mass-weighted distance, and give 0.79 eV to phonons, so the emission peaks at 1.26 eV. Of that relaxation, 0.47 eV is the correction for the cell's size, mostly for the ions' polarisation beyond it. The motion and its forces are only those within the cell. By the forces that set off that motion, the phonons' mean energy is 22 meV, and so the Huang–Rhys factor is 36. That makes the band 0.31 eV wide at half its height in the cold, and 0.49 eV at 300 K. The two states' parabolas cross 0.50 eV up, which is the classical barrier to capture without light. Any error in HSE06's gap passes into these energies.", "At a charge of +2, 0, −2, −3 and −4 at least one starting structure didn't settle, or rearranged the whole cell, and is left out. At a charge of −2 or above, the vacancy's holes can bond the anions around it in many ways. So further starting structures brought those anions together, or moved one towards the empty site. The most promising new structures, if any, were also relaxed in r²SCAN, and count where it finds them clearly lower. A still lower one isn't ruled out. The spin isn't settled, since with no unpaired electrons the charge of 0 lies only about 0.08 eV higher than with two; and with three unpaired electrons the charge of −1 lies only about 0.14 eV higher than with one.", "These further numbers aren't settled. States at a charge of +2, −2, −3 and −4 aren't counted, since the whole cell rearranged. If they are counted, then by r²SCAN's own states, at +2, +1, 0, −1, −2, −3 and −4, (−1/−3) lies 1.66 eV above the valence-band top, (−3/−4) lies 0.96 eV below the conduction-band bottom, the uncounted state at a charge of +2 misses being stable by 3.90 eV and the uncounted state at a charge of −2 misses being stable by 0.18 eV. A carrier in a wide orbital is counted from its band edge there, and moves with it from r²SCAN to HSE06. The energy of so spread a hole depends on the cell. At its one k-point, the perfect crystal's highest filled level lies 0.02 eV below the valence-band top. The formation energy in mid-gap is then −0.33 eV, under the conditions of growth that favour the defect most."], "on_the_method": {"known_error": "This sort of defect wasn't checked systematically, but donors' levels deeper than 0.1 eV were 0.4 eV from measured ones on average, and anion vacancies' 0.6 eV; formation energies were 0.5 eV off for Schottky and Frenkel pairs, nearly all in halides, and a like calculation of neutral oxygen vacancies was 0.8 eV off."}}, "run_times": {"this_property": ["Our DFT code, r²SCAN single point (12 atoms, 48 k-points): 4 s on 4 vCPUs (AMD EPYC).", "Our DFT code, HSE06 single point (12 atoms, 48 k-points): 43 s on 16 vCPUs (Intel Xeon).", "Our DFT code, r²SCAN single point with band energies (12 atoms, 126 k-points, bands at 4 k-points): 9 s on 4 vCPUs (AMD EPYC).", "Our DFT code, r²SCAN DFPT Γ-point phonons, permittivity and Born charges with their ground state (12 atoms, 84 k-points, further k-points of its own for the field's response): 44 s on 16 vCPUs (AMD EPYC).", "pydefect, finite-size charge corrections, 31 runs: 2 to 3 s each on 4 vCPUs, summing to 68 s.", "Its runs, timed or not, include those on the perfect crystal, and any on an element, but not those behind its hull of competing phases."]}}